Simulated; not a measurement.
{"material": "amorphous B₀.₇Al₀.₃O₁.₅ on monolayer WS₂", "family": "amorphous insulators on monolayer channels", "design": {"channel": "WS2", "host": "B", "guest": "Al", "share": 0.3, "nitrogen": 0}, "what": "one cell of amorphous B₀.₇Al₀.₃O₁.₅", "formula": "Al15B35O75", "method": "Quenched from the melt with the learned potential PET-MAD, which also gave the vibrations, and relaxed with its cell in r²SCAN (our DFT code). The gap with vibrations is from one snapshot, so its difference from the gap at rest is noisy. A gap is at Γ. It passes over one filled level for every 20 anions, and up to as many empty ones that are spread over fewer than ten atoms. The optical permittivity is from r²SCAN in VASP.", "check_against_measurements": {"summary": "This method failed its check, against 20 barriers for holes by photoemission on MoS₂ and WS₂ of one or more layers. A change of insulator was 1.31 eV off (root mean square), where 0.5 was allowed and predicting no change gives 1.28. The values were 1.0 eV off, and the worst, one each of TiO₂ and ZnO, 2.5 eV. Three changes of channel on silica were 0.95 eV off, against 0.57. Six conduction edges by internal photoemission were from 0.4 eV too low to 1.4 eV too high. These figures are from before hydrogen was tethered to the anions in the melt. The channel's gap, which the barrier for electrons subtracts, is unchecked, as are the density, the permittivity and the bonds.", "properties": {}}, "caveats": ["By our own rule, a cell is partly crystallised if its cations' strongest Bragg peak is over half a perfect crystal's. Glassy ones have 0.15 to 0.4 of it, and some lie between.", "The hybrid's gaps of these glasses can miss those of real films by about 2 eV either way. Silica's is 9.9 eV against a measured 8.9 (Afanas'ev and Stesmans, 2000)."], "quench_ps": 14.1, "partly_crystallised": false, "density_g_cm3": 2.023, "optical_permittivity_zz": 2.149, "gap_ev": {"r2scan": 5.704, "hse06": 6.866, "dielectric_dependent_pbe0": 9.84, "dielectric_dependent_pbe0_with_vibrations": 9.41}, "cations": {"Al": {"anions_around": 4.2, "median_bond_angstrom": 1.766}, "B": {"anions_around": 3.114, "median_bond_angstrom": 1.376}}, "largest_force_left_ev_angstrom": 0.032, "structure_from_learned_potential": {"lattice_angstrom": [[11.79, 0.0, 0.0], [0.0, 11.79, 0.0], [0.0, 0.0, 11.79]], "sites_fractional": [["O", 0.3211, 0.5091, 0.1316], ["O", 0.8607, 0.9488, 0.3737], ["B", 0.6682, 0.1278, 0.5945], ["O", 0.5043, 0.4251, 0.844], ["B", 0.0951, 0.7571, 0.3437], ["O", 0.1063, 0.2548, 0.4169], ["O", 0.3696, 0.165, 0.4953], ["Al", 0.4693, 0.2599, 0.5385], ["Al", 0.0782, 0.1421, 0.502], ["O", 0.1464, 0.6929, 0.7892], ["O", 0.9794, 0.025, 0.1716], ["O", 0.4228, 0.8957, 0.0952], ["B", 0.4872, 0.9958, 0.0832], ["Al", 0.6682, 0.3364, 0.4613], ["O", 0.9059, 0.1884, 0.057], ["Al", 0.4859, 0.9562, 0.6145], ["O", 0.3631, 0.6146, 0.9691], ["B", 0.1146, 0.601, 0.3859], ["O", 0.8826, 0.8058, 0.155], ["Al", 0.9678, 0.3274, 0.0869], ["O", 0.9003, 0.6686, 0.2961], ["O", 0.2999, 0.4134, 0.5086], ["O", 0.7843, 0.0441, 0.1463], ["B", 0.0624, 0.8915, 0.0012], ["O", 0.4887, 0.8533, 0.7174], ["O", 0.9873, 0.6602, 0.6832], ["Al", 0.2355, 0.4349, 0.6462], ["O", 0.6855, 0.3615, 0.781], ["O", 0.7763, 0.1522, 0.6195], ["O", 0.4293, 0.0946, 0.0725], ["O", 0.8569, 0.4604, 0.7785], ["Al", 0.8456, 0.146, 0.9181], ["B", 0.6164, 0.394, 0.8653], ["O", 0.8993, 0.0562, 0.7998], ["O", 0.0606, 0.8552, 0.3093], ["O", 0.1064, 0.4928, 0.4016], ["Al", 0.9292, 0.9064, 0.2533], ["B", 0.1812, 0.2182, 0.0854], ["O", 0.6857, 0.4082, 0.1661], ["O", 0.1555, 0.1182, 0.767], ["B", 0.494, 0.804, 0.4343], ["O", 0.3436, 0.0584, 0.8969], ["B", 0.0939, 0.0323, 0.1352], ["B", 0.7555, 0.541, 0.5401], ["O", 0.6009, 0.9899, 0.0943], ["O", 0.0589, 0.5013, 0.7827], ["B", 0.3453, 0.1174, 0.9935], ["O", 0.9089, 0.8479, 0.5413], ["B", 0.9438, 0.9545, 0.8439], ["O", 0.1518, 0.1269, 0.1555], ["B", 0.5934, 0.6467, 0.1257], ["O", 0.0256, 0.2011, 0.6396], ["B", 0.2362, 0.7694, 0.7763], ["B", 0.4607, 0.7527, 0.7543], ["O", 0.5869, 0.7492, 0.4842], ["O", 0.8969, 0.6091, 0.1044], ["O", 0.8839, 0.1702, 0.2646], ["O", 0.721, 0.0818, 0.9588], ["O", 0.6779, 0.6078, 0.5886], ["O", 0.8489, 0.6044, 0.4801], ["O", 0.1973, 0.0625, 0.5312], ["B", 0.892, 0.697, 0.1788], ["B", 0.8413, 0.5948, 0.3595], ["O", 0.9351, 0.8562, 0.7909], ["O", 0.4571, 0.9008, 0.4791], ["O", 0.768, 0.5193, 0.3158], ["B", 0.8028, 0.3602, 0.8007], ["B", 0.7646, 0.4216, 0.2506], ["O", 0.3857, 0.557, 0.3182], ["O", 0.933, 0.4425, 0.0013], ["O", 0.8566, 0.2693, 0.8403], ["B", 0.9212, 0.5556, 0.0065], ["B", 0.8446, 0.2721, 0.2787], ["O", 0.9922, 0.973, 0.9481], ["Al", 0.9081, 0.108, 0.6572], ["B", 0.5787, 0.6484, 0.5387], ["B", 0.9515, 0.5113, 0.8176], ["O", 0.0648, 0.6952, 0.4501], ["O", 0.6497, 0.5746, 0.0552], ["O", 0.1334, 0.9378, 0.0824], ["O", 0.7548, 0.4293, 0.5327], ["B", 0.4506, 0.6596, 0.2733], ["O", 0.4813, 0.587, 0.539], ["O", 0.9584, 0.042, 0.5256], ["Al", 0.1918, 0.3691, 0.3998], ["B", 0.3528, 0.6066, 0.0797], ["O", 0.4438, 0.7549, 0.3403], ["B", 0.3265, 0.4804, 0.2425], ["B", 0.4399, 0.3928, 0.7496], ["O", 0.3407, 0.7144, 0.763], ["O", 0.5551, 0.6156, 0.2304], ["O", 0.357, 0.0357, 0.6498], ["B", 0.8845, 0.1098, 0.1563], ["O", 0.1118, 0.3097, 0.0862], ["O", 0.1907, 0.3036, 0.6895], ["O", 0.2727, 0.2082, 0.0161], ["O", 0.2859, 0.3857, 0.2859], ["O", 0.7492, 0.314, 0.3348], ["O", 0.9317, 0.6077, 0.8979], ["O", 0.1562, 0.6674, 0.2966], ["O", 0.6531, 0.3915, 0.9747], ["B", 0.1275, 0.2103, 0.7061], ["Al", 0.4057, 0.5843, 0.8331], ["Al", 0.2677, 0.0229, 0.7774], ["O", 0.5644, 0.7512, 0.0825], ["B", 0.6618, 0.4597, 0.0668], ["O", 0.6053, 0.04, 0.6256], ["O", 0.0616, 0.7835, 0.972], ["O", 0.46, 0.312, 0.6764], ["O", 0.5234, 0.664, 0.7905], ["O", 0.8817, 0.3665, 0.216], ["O", 0.3838, 0.7, 0.1527], ["O", 0.2224, 0.8807, 0.7807], ["Al", 0.9491, 0.7105, 0.5502], ["Al", 0.0073, 0.737, 0.8402], ["O", 0.6151, 0.2117, 0.5251], ["O", 0.1665, 0.5621, 0.6262], ["Al", 0.4205, 0.4863, 0.4532], ["B", 0.3052, 0.0892, 0.5531], ["B", 0.7012, 0.0412, 0.064], ["B", 0.4589, 0.79, 0.1068], ["B", 0.9077, 0.9422, 0.4768], ["B", 0.0944, 0.5965, 0.7093], ["O", 0.5206, 0.3742, 0.4452], ["O", 0.3497, 0.4701, 0.7446]]}, "structure_after_r2scan": {"lattice_angstrom": [[11.768, -0.484, 0.092], [-0.484, 11.604, -0.224], [0.092, -0.224, 11.944]], "sites_fractional": [["O", 0.3304, 0.4898, 0.1272], ["O", 0.8687, 0.9211, 0.3782], ["B", 0.6582, 0.1452, 0.591], ["O", 0.5138, 0.4408, 0.8297], ["B", 0.1244, 0.7751, 0.3475], ["O", 0.0876, 0.2655, 0.4337], ["O", 0.362, 0.1546, 0.4939], ["Al", 0.4725, 0.251, 0.5273], ["Al", 0.0621, 0.1503, 0.5154], ["O", 0.1387, 0.6674, 0.8042], ["O", 0.9799, 0.0281, 0.1895], ["O", 0.4197, 0.8821, 0.0929], ["B", 0.475, 0.9947, 0.0921], ["Al", 0.6616, 0.3427, 0.4359], ["O", 0.9078, 0.1721, 0.0672], ["Al", 0.463, 0.9669, 0.6178], ["O", 0.3872, 0.6015, 0.972], ["B", 0.1391, 0.6182, 0.3826], ["O", 0.9143, 0.7977, 0.1561], ["Al", 0.9747, 0.3186, 0.0779], ["O", 0.9453, 0.6609, 0.287], ["O", 0.298, 0.4115, 0.5034], ["O", 0.7808, 0.0234, 0.1568], ["B", 0.0302, 0.9108, 0.9816], ["O", 0.4657, 0.8692, 0.7209], ["O", 0.9972, 0.6551, 0.6751], ["Al", 0.2412, 0.4249, 0.6438], ["O", 0.6668, 0.321, 0.8597], ["O", 0.7648, 0.1725, 0.6257], ["O", 0.4143, 0.0853, 0.0722], ["O", 0.8294, 0.4271, 0.7982], ["Al", 0.846, 0.1069, 0.9305], ["B", 0.6097, 0.4138, 0.8879], ["O", 0.86, 0.0277, 0.7813], ["O", 0.0882, 0.8705, 0.314], ["O", 0.1229, 0.5078, 0.3938], ["Al", 0.9524, 0.8982, 0.2636], ["B", 0.1866, 0.2266, 0.0778], ["O", 0.7183, 0.4212, 0.1319], ["O", 0.1418, 0.1073, 0.7772], ["B", 0.4795, 0.8099, 0.442], ["O", 0.334, 0.0477, 0.8938], ["B", 0.0837, 0.0529, 0.1312], ["B", 0.7617, 0.5596, 0.5167], ["O", 0.5844, 0.0092, 0.1259], ["O", 0.0278, 0.4778, 0.7589], ["B", 0.3387, 0.109, 0.9906], ["O", 0.9301, 0.849, 0.5487], ["B", 0.9025, 0.9323, 0.8257], ["O", 0.1493, 0.1478, 0.1604], ["B", 0.6218, 0.6777, 0.1605], ["O", 0.018, 0.1979, 0.6596], ["B", 0.2277, 0.7532, 0.7866], ["B", 0.4505, 0.7643, 0.7571], ["O", 0.5751, 0.7728, 0.4926], ["O", 0.9544, 0.6042, 0.0961], ["O", 0.8712, 0.1695, 0.2727], ["O", 0.7133, 0.0515, 0.9747], ["O", 0.6994, 0.6448, 0.5531], ["O", 0.8725, 0.6066, 0.4661], ["O", 0.1751, 0.0684, 0.5343], ["B", 0.9347, 0.6897, 0.1722], ["B", 0.8712, 0.5945, 0.3473], ["O", 0.9069, 0.8276, 0.7828], ["O", 0.4336, 0.9028, 0.4858], ["O", 0.7882, 0.5234, 0.3003], ["B", 0.7839, 0.3241, 0.8404], ["B", 0.7818, 0.426, 0.229], ["O", 0.3896, 0.5444, 0.3138], ["O", 0.9414, 0.4288, 0.9928], ["O", 0.8474, 0.2371, 0.8604], ["B", 0.943, 0.5441, 0.9984], ["B", 0.8397, 0.2734, 0.2698], ["O", 0.941, 0.9714, 0.9351], ["Al", 0.885, 0.1125, 0.6629], ["B", 0.5881, 0.6645, 0.5251], ["B", 0.9304, 0.4879, 0.8144], ["O", 0.0932, 0.7116, 0.4523], ["O", 0.7083, 0.6241, 0.1089], ["O", 0.1073, 0.9781, 0.0464], ["O", 0.7386, 0.4467, 0.5143], ["B", 0.4536, 0.6567, 0.2795], ["O", 0.5016, 0.5807, 0.5243], ["O", 0.9336, 0.0502, 0.5282], ["Al", 0.1844, 0.3747, 0.3998], ["B", 0.3705, 0.5897, 0.0798], ["O", 0.4341, 0.751, 0.3483], ["B", 0.3262, 0.465, 0.2374], ["B", 0.452, 0.3979, 0.7349], ["O", 0.3354, 0.7106, 0.784], ["O", 0.5674, 0.6301, 0.2512], ["O", 0.3315, 0.0356, 0.6494], ["B", 0.8792, 0.0987, 0.169], ["O", 0.1196, 0.3143, 0.0654], ["O", 0.1995, 0.291, 0.6955], ["O", 0.2767, 0.2054, 0.0106], ["O", 0.2715, 0.3723, 0.2791], ["O", 0.7393, 0.32, 0.308], ["O", 0.9292, 0.5917, 0.8919], ["O", 0.185, 0.6884, 0.2982], ["O", 0.6335, 0.4919, 0.9733], ["B", 0.1237, 0.2006, 0.7185], ["Al", 0.419, 0.5838, 0.8319], ["Al", 0.2503, 0.0126, 0.779], ["O", 0.5825, 0.7735, 0.1143], ["B", 0.6881, 0.5105, 0.0725], ["O", 0.5802, 0.0654, 0.6272], ["O", 0.0439, 0.8033, 0.9513], ["O", 0.4741, 0.3166, 0.661], ["O", 0.5231, 0.6837, 0.7777], ["O", 0.8928, 0.364, 0.2081], ["O", 0.4003, 0.6856, 0.1571], ["O", 0.2066, 0.8628, 0.774], ["Al", 0.9721, 0.7136, 0.5474], ["Al", 0.999, 0.7276, 0.8274], ["O", 0.6189, 0.2157, 0.5062], ["O", 0.1695, 0.5468, 0.6333], ["Al", 0.425, 0.4781, 0.4451], ["B", 0.2866, 0.0877, 0.555], ["B", 0.6926, 0.0281, 0.0828], ["B", 0.4695, 0.7878, 0.1183], ["B", 0.909, 0.9355, 0.4826], ["B", 0.0878, 0.5776, 0.7081], ["O", 0.5131, 0.3629, 0.4266], ["O", 0.3623, 0.4698, 0.7318]]}, "run_times": ["r²SCAN and HSE06 on the channel in our DFT code, 2 runs (3 to 12 atoms): 22 to 28 s each on 16 vCPUs (AMD EPYC, Intel Xeon).", "melt, quench and vibrations of the glass with PET-MAD, 6 runs (125 atoms): 2,327 to 3,425 s each on 4 vCPUs (AMD EPYC).", "r²SCAN relaxation of the glass in our DFT code, 6 runs (125 atoms): 206 to 721 s each on 16 vCPUs (AMD EPYC, Intel Xeon).", "levels of the glass in our DFT code, once with HSE06 and twice with dielectric-dependent PBE0, 6 runs (125 atoms): 221 to 334 s each on 16 vCPUs (AMD EPYC).", "melt and quench of the film with PET-MAD, 16 runs (152 atoms): 1,236 to 3,386 s each on 4 vCPUs (AMD EPYC, Intel Xeon).", "relaxation of the sheet on the film with PET-MAD and D3, 16 runs (188 atoms): 321 to 999 s each on 4 vCPUs (AMD EPYC, Intel Xeon).", "r²SCAN+rVV10 relaxation of the stack in our DFT code, 16 runs (188 atoms): 51 to 105 s each on 16 vCPUs (AMD EPYC)."]}